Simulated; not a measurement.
{"formula": "Mg4TiN4", "space_group": "P-1", "property": "point defect", "of": {"defect": "Mg vacancy", "site": ["Mg", "2i", 0.242, 0.9793, 0.0867]}, "method": {"name": "r²SCAN supercell at one k-point, searched from several starting structures in PBEsol, corrected for its size, and set against HSE06's band edges", "program": "VASP 6.6.1, with our DFT code for the band edges and the permittivity, and pydefect 0.10.1 for the correction", "known_error": "This sort of defect wasn't checked systematically, but donors' levels deeper than 0.1 eV were 0.4 eV from measured ones on average, and anion vacancies' 0.6 eV, and localised holes were up to 0.8 eV too deep; formation energies were 0.5 eV off for Schottky and Frenkel pairs, nearly all in halides, and a like calculation of neutral oxygen vacancies was 0.8 eV off."}, "notes": ["Aligned by the mean electrostatic potential, HSE06's valence-band top lies 0.58 eV below r²SCAN's, and its conduction-band bottom 0.01 eV below r²SCAN's, whose gap is 2.22 eV with the supercell's settings. Unless it is said below, a deep level stays put while those edges move, so its depth changes by that edge's shift.", "N₂ is taken as no richer than at 1000 K and 1 bar, and all else is at 0 K.", "The remaining notes are on the crystal's structure and ground state.", "The gap in r²SCAN is typically 20 to 30% too narrow, by our tests."], "caution": "Some of these results are doubtful; see the notes after them.", "structure": {"cell": {"a": 5.424, "b": 5.443, "c": 8.218, "alpha": 70.68, "beta": 83.59, "gamma": 68.87}, "sites": [["Mg", "2i", 0.2267, 0.3235, 0.2957], ["Mg", "2i", 0.2366, 0.5549, 0.9259], ["Mg", "2i", 0.242, 0.9793, 0.0867], ["Mg", "2i", 0.2548, 0.7401, 0.5028], ["Ti", "2i", 0.2222, 0.1072, 0.7301], ["N", "2i", 0.0063, 0.9148, 0.696], ["N", "2i", 0.01, 0.309, 0.8792], ["N", "2i", 0.3404, 0.3196, 0.5267], ["N", "2i", 0.4929, 0.8088, 0.8915]], "relaxed_in": "r²SCAN", "starting_structure": "a calculated one from the Materials Project"}, "values": {"host_band_gap_eV": 2.78, "stable_charges": null, "transition_levels": [{"charges": "+4/+2", "above_valence_band_eV": null, "below_conduction_band_eV": null}, {"charges": "+2/+1", "above_valence_band_eV": null, "below_conduction_band_eV": null}, {"charges": "+1/0", "above_valence_band_eV": null, "below_conduction_band_eV": null}, {"charges": "0/-1", "above_valence_band_eV": null, "below_conduction_band_eV": null}, {"charges": "-1/-2", "above_valence_band_eV": 1.14, "below_conduction_band_eV": 1.65, "kind": "hole localised at the defect"}], "formation_energy_with_fermi_level_at_valence_band_top_eV": {"+4": null, "+3": null, "+2": null, "+1": null, "0": 4.77, "-1": 5.69, "-2": 6.83}, "formation_energy_with_fermi_level_in_mid_gap_eV": 4.04, "growth_for_these_energies": {"favours_the_defect": "most", "chemical_potentials_from_elements_at_0_K_eV": {"Mg": -0.85}, "in_equilibrium_with": ["the phases into which the crystal would decompose, in its place", "N₂ gas at 1000 K and 1 bar", "solid Mg₃N₂ from the Materials Project"]}, "opposite_growth": {"chemical_potentials_from_elements_at_0_K_eV": {"Mg": 0.0}, "in_equilibrium_with": ["the phases into which the crystal would decompose, in its place", "elemental Mg"], "adds_to_formation_energy_eV": 0.85}, "unpaired_electrons": {"+4": null, "0": 0, "-1": 1, "-2": 0}}, "ground_state": {"method": "r²SCAN", "program": "our DFT code", "energy_above_hull_meV_per_atom": 34, "magnetic_order": "none"}, "notes_on_the_results": {"notes": ["Charges from +4 to −2 were calculated, in a supercell of 72 atoms whose images lie 10.2 Å apart. There, at one mean-value k-point, away from Γ, VASP relaxed 44 defect structures with PBEsol, and then, with r²SCAN, the best at each charge that the defect held. A relaxation stops, often at its first step in the second functional, once it is predicted to gain under 4 meV more in the first or 8 meV in the second, and that gain is counted. One that runs out of steps may have up to 50 meV left. The size correction (after Kumagai and Oba) uses a static permittivity of 11.7 to 13.0 by axis. Of three sites it is on the one that is lowest at a charge of −2, by 0.06 and 0.53 eV in PBEsol. Its other charges were started only there, and on another site its levels may differ. Of the four sites that Mg has, only three were calculated.", "The level (+2/+1) isn't given: a further electron may well be held like the one before it, but this method can't show how deeply. The charge of 0 may not be stable at all, since the state at a charge of +1 may lie lower. The level (0/−1) isn't settled, since if the localised hole comes out too deep, it comes out too near the valence band. The crossing (0/−2) doesn't depend on that, and lies 1.03 eV above the valence-band top. At the level (−1/−2) the hole is localised on a single N (one with 4 Mg and 1 Ti neighbours). Its energy is taken from the orbital that it empties, in the distorted cell with that orbital filled, since r²SCAN would spread it out, and moves with the valence-band top from r²SCAN to HSE06. In our tests holes that spread this far over their neighbours came out 0.2 to 0.3 eV too deep in a cell of the usual size.", "At a charge of −2, its 5 nearest N (at first 2.13 to 2.36 Å away) move about 0.15 Å outwards. At a charge of 0, one N atom nearby moves 1.2 Å, and then has 1 N at 1.58 Å, while one other N atom moves 0.7 Å towards the site. At a charge of +4, one N atom nearby moves 1.9 Å, and then has 2 N at 1.32 to 1.37 Å. At a charge of −1 the defect has the localised hole. 44% of its orbital is on one N, with 19% in all on two more N nearby. The first N's bond to Ti, of 1.90 Å, lengthens by 0.06 Å, and its 4 bonds to Mg, of 2.08 to 2.22 Å, change by between −0.01 and +0.15 Å.", "These energies put the crystal 34 meV per atom above its competing phases of other formulas, so it is taken as level with them, which narrows the chemical potentials' range or fixes them.", "The following capture's numbers are only for information, and aren't settled, since the carrier is loosely trapped, and in GaN such a one's emission came out 0.8 eV too low. At a charge of −1 the defect can capture an electron from the conduction-band bottom, which frees 1.65 eV. The atoms then move, by 1.0 amu^½ Å in mass-weighted distance, and give 0.47 eV to phonons, so the emission peaks at 1.18 eV. Of that relaxation, 0.19 eV is the correction for the cell's size, mostly for the ions' polarisation beyond it. The motion and its forces are only those within the cell. By the forces that set off that motion, the phonons' mean energy is 68 meV, and so the Huang–Rhys factor is 7.0. That makes the band 0.42 eV wide at half its height in the cold, and 0.45 eV at 300 K. The two states' parabolas cross 0.73 eV up, which is the classical barrier to capture without light. Any error in HSE06's gap passes into these energies.", "At a charge of +2 at least one starting structure didn't settle, or rearranged the whole cell, and is left out. At a charge of 0 or above, the vacancy's holes can bond the anions around it in many ways. So further starting structures brought those anions together, or moved one towards the empty site. The most promising new structures, if any, were also relaxed in r²SCAN, and count where it finds them clearly lower. A still lower one isn't ruled out.", "Where this defect's charge is +4 or +3, an atom has left its site, or a carrier lies some way off, so the defect has no clear centre. The size correction's point charge is then put at whichever of several places, among the defect's parts, makes the correction largest. One point charge describes so extended a defect only roughly, so those energies and their levels are less sure.", "States at a charge of +2 and +1 aren't counted, since this method can't put a further, loosely held hole on the same footing as the trapped first one.", "There is only a bound on the energy at a charge of +2 and +1, so the levels on either side aren't settled. With the Fermi level at the valence-band top, Ti on Mg's site and a distant vacancy of Ti together cost 4.1 eV less, so there this vacancy may turn into such a pair. By this method a hole also traps itself in the perfect crystal, by 0.30 eV, so no more than the rest of its depth binds it to the defect.", "These numbers aren't settled, and are only for information. The charges that came out stable are +4, 0, −1 and −2.", "The size correction reaches 1.9 eV, so the energy at a charge of +4 is less sure. The charge −1 is stable by only 0.11 eV, which is within this method's error, so it may not be stable at all. Only the nearest neighbours are listed, so longer bonds may be left out. HSE06 often makes so wide a gap too narrow, by a few tenths of an eV or, in the widest, by over 2 eV, so levels may lie further from one edge or both than is given, and one just inside the true gap may be missed. The edges' error also passes into the formation energies of charged states, and of those with a shallow or localised carrier.", "Separate calculations, on this crystal or similar ones, suggest that, at a charge of +4, +3, +2 or +1, the vacancy may have a lower structure than this search found, in which an atom of another element has left its own site for the empty one. So the values that this is estimated to change most aren't given, and others may be off by some tenths of an eV. The other values and notes are for the structures that were found, which may persist behind a barrier that wasn't calculated.", "At one or more charges, the potentials at the distant atoms, on which the correction for the supercell's size is aligned, disagree among themselves. So that correction is unusually uncertain there, and the values that it's likeliest to spoil aren't given."]}, "run_times": {"this_property": ["Our DFT code, r²SCAN single point (18 atoms, 60 k-points): 14 s on 4 vCPUs (Intel Xeon 6975P-C).", "Our DFT code, HSE06 single point with band energies (18 atoms, 60 k-points, bands at 1 k-point): 93 s on 16 vCPUs (Intel Xeon).", "Our DFT code, r²SCAN single point with band energies (18 atoms, 120 k-points, bands at 4 k-points): 26 s on 4 vCPUs (Intel Xeon Platinum 8488C).", "Our DFT code, r²SCAN DFPT Γ-point phonons, permittivity and Born charges with their ground state (18 atoms, 75 k-points, further k-points of its own for the field's response): 61 s on 16 vCPUs (AMD EPYC).", "pydefect, finite-size charge corrections, 42 runs: 2 to 4 s each on 4 vCPUs, summing to 1.8 min.", "Its runs, timed or not, include those on the perfect crystal, and any on an element, but not those behind its hull of competing phases."]}}